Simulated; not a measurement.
{"material": "β-AlGaO₃/β-Al₀.₂₅Ga₁.₇₅O₃ on β-Al₀.₂₅Ga₁.₇₅O₃(−201)", "family": "junctions of β-Ga₂O₃'s alloys", "design": {"substrate": "beta-Al0.25Ga1.75O3", "face": "-201", "first": "beta-AlGaO3", "second": "beta-Al0.25Ga1.75O3"}, "junction": "β-AlGaO₃/β-Al₀.₂₅Ga₁.₇₅O₃ on β-Al₀.₂₅Ga₁.₇₅O₃(−201)", "structure": "β-gallia", "substrate": "β-Al₀.₂₅Ga₁.₇₅O₃", "face": "(−201)", "method": {"program": "dft", "version": "0.2.0 for most permittivities and relaxations of superlattices", "settings": "PAW at 520 eV. Each layer is relaxed in r²SCAN as a strained bulk crystal. Its band edges are those of a dielectric-dependent hybrid, which is PBE0 with its share of exact exchange set once to the inverse of the layer's electronic permittivity in r²SCAN. r²SCAN adds the shifts from a finer k-mesh and from spin–orbit coupling. The potentials at the atoms of an r²SCAN superlattice line up the two layers, whose middles are held while the interfaces relax, and the barriers are the mean of its two interfaces'."}, "check_against_measurements": {"summary": "The barrier for electrons was compared with 10 measured junctions of β-(Al,Ga)₂O₃ on β-Ga₂O₃ (Bhuiyan et al., 2020, 2021 and 2023; Wakabayashi et al., 2018), each a valence offset from photoemission plus measured gaps, with up to 52% Al, which was rounded to eighths. Its mean error was 0.07 eV in a value and 0.12 eV in a change between two junctions, but nine of the ten come from one laboratory and are uncertain by 0.15 to 0.2 eV, and four are on (100), which isn't offered here since its calculated value depends by up to 0.2 eV on where the alloy's cell is cut. The barrier for holes, on which the type of alignment rests, failed its check, and the face's effect, alloys with In or more Al, other substrates and the gaps are unchecked.", "properties": {"barrier for electrons": {"bar": "met", "least_change_taken_as_resolved": "0.2 eV"}}, "failed": {"barrier for holes": "an error in a change of 0.133 eV, against a bar of 0.06 and 0.125 for predicting no change"}}, "warnings": "An alloy is one small ordered cell, the interfaces are undoped, and the atoms don't vibrate. Whether a layer could be grown, or would relax its strain, separate or take another structure, is untested.", "definitions": "The barrier for electrons is the second layer's conduction edge less the first's, and that for holes is the first's valence edge less the second's. Of the four methods, the last is the result, and the only one that the check against measurements speaks of. The substrate only sets the lattice in the plane. Strain is positive under tension, against a lattice that in an alloy is interpolated linearly between calculated ones.", "barriers_from_the_first_layer_into_the_second_eV": {"r²SCAN": {"electrons": -0.654, "holes": 0.059}, "HSE06": {"electrons": -0.616, "holes": 0.04}, "dielectric-dependent hybrid": {"electrons": -0.712, "holes": -0.126}, "that hybrid with spin–orbit coupling": {"electrons": -0.712, "holes": -0.126}}, "calculated_alignment": "straddling (type I)", "layers": [{"material": "β-AlGaO₃", "is_an_ordered_model_of_an_alloy": true, "strains_along_the_cell_vectors_in_the_plane_percent": [1.42, 1.65], "principal_strains_in_the_plane_percent": [1.42, 1.65], "strain_along_the_growth_percent": -1.12, "mean_bonds_A": {"Al–O": 1.949, "Ga–O in tetrahedra": 1.851}, "electronic_permittivity_r2scan": 3.37, "share_of_exact_exchange": 0.297, "orbitals_of_the_edges_r2scan": {"valence": {"O 2p": 0.984, "Ga 3d": 0.01}, "conduction": {"O 2s": 0.308, "O 2p": 0.055, "Al 3s": 0.21, "Ga 4s": 0.423}}, "gap_eV": {"r²SCAN": 3.795, "HSE06": 4.918, "dielectric-dependent hybrid": 6.143, "that hybrid with spin–orbit coupling": 6.143}, "structure_before_relaxing_A": {"symbols": ["O", "O", "O", "O", "O", "O", "O", "O", "O", "O", "O", "O", "Al", "Al", "Al", "Al", "Ga", "Ga", "Ga", "Ga"], "cell": [[14.667511, 0.0, 0.0], [0.0, 3.023, 0.0], [3.340329, 0.0, 4.571754]], "positions": [[3.262331, 0.0, 0.992071], [10.596086, 1.5115, 0.992071], [12.982244, 0.0, 1.005786], [5.648489, 1.5115, 1.005786], [8.160273, 0.0, 1.211515], [15.494028, 1.5115, 1.211515], [9.847567, 0.0, 3.360239], [2.513812, 1.5115, 3.360239], [5.025596, 0.0, 3.565968], [12.359351, 1.5115, 3.565968], [14.745509, 0.0, 3.579683], [7.411754, 1.5115, 3.579683], [5.006996, 0.0, 0.027431], [12.340751, 1.5115, 0.027431], [13.000844, 0.0, 4.544323], [5.667089, 1.5115, 4.544323], [14.633462, 0.0, 1.760125], [7.299706, 1.5115, 1.760125], [3.374378, 0.0, 2.811629], [10.708134, 1.5115, 2.811629]]}, "structure_after_relaxing_A": {"symbols": ["O", "O", "O", "O", "O", "O", "O", "O", "O", "O", "O", "O", "Al", "Al", "Al", "Al", "Ga", "Ga", "Ga", "Ga"], "cell": [[14.667511, 0.0, 0.0], [0.0, 3.023, 0.0], [3.435719, 0.0, 4.562128]], "positions": [[3.306343, -0.0, 0.970176], [10.640098, 1.5115, 0.970176], [12.993099, -0.0, 0.953785], [5.659343, 1.5115, 0.953785], [8.232356, -0.0, 1.167395], [15.566112, 1.5115, 1.167395], [9.870874, -0.0, 3.394734], [2.537118, 1.5115, 3.394734], [5.110132, 0.0, 3.608343], [12.443887, 1.5115, 3.608343], [14.796887, 0.0, 3.591952], [7.463132, 1.5115, 3.591952], [4.98581, 0.0, 0.01459], [12.319565, 1.5115, 0.01459], [13.117421, -0.0, 4.547538], [5.783665, 1.5115, 4.547538], [14.66519, -0.0, 1.722855], [7.331434, 1.5115, 1.722855], [3.43804, -0.0, 2.839273], [10.771796, 1.5115, 2.839273]]}}, {"material": "β-Al₀.₂₅Ga₁.₇₅O₃", "is_an_ordered_model_of_an_alloy": true, "strains_along_the_cell_vectors_in_the_plane_percent": [0.0, 0.0], "principal_strains_in_the_plane_percent": [0.0, 0.0], "strain_along_the_growth_percent": -0.02, "mean_bonds_A": {"Al–O": 1.944, "Ga–O": 1.994, "Ga–O in tetrahedra": 1.844}, "electronic_permittivity_r2scan": 3.66, "share_of_exact_exchange": 0.273, "orbitals_of_the_edges_r2scan": {"valence": {"O 2p": 0.985, "Ga 4p": 0.006, "Ga 3d": 0.006}, "conduction": {"O 2s": 0.314, "O 2p": 0.026, "Al 3s": 0.04, "Ga 4s": 0.607, "Ga 4p": 0.013}}, "gap_eV": {"r²SCAN": 3.2, "HSE06": 4.341, "dielectric-dependent hybrid": 5.305, "that hybrid with spin–orbit coupling": 5.306}, "structure_before_relaxing_A": {"symbols": ["O", "O", "O", "O", "O", "O", "O", "O", "O", "O", "O", "O", "Al", "Ga", "Ga", "Ga", "Ga", "Ga", "Ga", "Ga"], "cell": [[14.667511, 0.0, 0.0], [0.0, 3.023, 0.0], [3.412467, 0.0, 4.671327]], "positions": [[3.277985, 0.0, 1.013678], [10.61174, 1.5115, 1.013678], [12.998115, 0.0, 1.027692], [5.664359, 1.5115, 1.027692], [8.179389, 0.0, 1.237902], [15.513145, 1.5115, 1.237902], [9.900589, 0.0, 3.433425], [2.566833, 1.5115, 3.433425], [5.081864, 0.0, 3.643635], [12.415619, 1.5115, 3.643635], [14.801993, 0.0, 3.657649], [7.468238, 1.5115, 3.657649], [5.007429, 0.0, 0.028028], [12.341184, 1.5115, 0.028028], [13.07255, 0.0, 4.643299], [5.738794, 1.5115, 4.643299], [14.661235, 0.0, 1.798461], [7.327479, 1.5115, 1.798461], [3.418743, 0.0, 2.872866], [10.752499, 1.5115, 2.872866]]}, "structure_after_relaxing_A": {"symbols": ["O", "O", "O", "O", "O", "O", "O", "O", "O", "O", "O", "O", "Al", "Ga", "Ga", "Ga", "Ga", "Ga", "Ga", "Ga"], "cell": [[14.667511, 0.0, 0.0], [0.0, 3.023, 0.0], [3.418365, 0.0, 4.670332]], "positions": [[3.348426, 0.0, 0.992614], [10.602073, 1.5115, 1.027142], [13.016081, 0.0, 1.026206], [5.652694, 1.5115, 0.965812], [8.155614, -0.0, 1.240711], [15.542007, 1.5115, 1.22541], [9.848646, -0.0, 3.478778], [2.58586, 1.5115, 3.43336], [5.116913, 0.0, 3.625175], [12.385878, 1.5115, 3.645268], [14.798627, 0.0, 3.661733], [7.510431, 1.5115, 3.672366], [5.010356, -0.0, 0.008411], [12.346613, 1.5115, 0.019455], [13.047528, -0.0, 4.664963], [5.772477, 1.5115, 4.653606], [14.671639, 0.0, 1.803417], [7.281745, 1.5115, 1.811604], [3.452459, 0.0, 2.855527], [10.712692, 1.5115, 2.891764]]}}], "superlattice": {"thicknesses_A": {"β-Al₀.₂₅Ga₁.₇₅O₃": 14.0, "β-AlGaO₃": 13.7}, "atoms_held": [1, 4, 7, 10, 13, 16, 19, 22, 25, 28, 31, 34, 37, 40, 43, 46, 49, 52, 55, 58, 61, 64, 67, 70, 73, 76, 79, 82, 85, 88, 91, 94, 97, 100, 103, 106, 109, 112, 115, 118], "structure_before_relaxing_A": {"symbols": ["O", "O", "O", "O", "O", "O", "O", "O", "O", "O", "O", "O", "O", "O", "O", "O", "O", "O", "O", "O", "O", "O", "O", "O", "O", "O", "O", "O", "O", "O", "O", "O", "O", "O", "O", "O", "Al", "Al", "Al", "Ga", "Ga", "Ga", "Ga", "Ga", "Ga", "Ga", "Ga", "Ga", "Ga", "Ga", "Ga", "Ga", "Ga", "Ga", "Ga", "Ga", "Ga", "Ga", "Ga", "Ga", "O", "O", "O", "O", "O", "O", "O", "O", "O", "O", "O", "O", "O", "O", "O", "O", "O", "O", "O", "O", "O", "O", "O", "O", "O", "O", "O", "O", "O", "O", "O", "O", "O", "O", "O", "O", "Al", "Al", "Al", "Al", "Al", "Al", "Al", "Al", "Al", "Al", "Al", "Al", "Ga", "Ga", "Ga", "Ga", "Ga", "Ga", "Ga", "Ga", "Ga", "Ga", "Ga", "Ga"], "cell": [[14.667511, 0.0, 0.0], [0.0, 3.023, 0.0], [5.894741, 0.0, 27.69738]], "positions": [[3.348426, 0.0, 0.992614], [6.766791, 0.0, 5.662946], [10.185156, 0.0, 10.333278], [10.602073, 1.5115, 1.027142], [14.020438, 1.5115, 5.697474], [2.771292, 1.5115, 10.367806], [13.016081, 0.0, 1.026206], [1.766935, 0.0, 5.696538], [5.1853, 0.0, 10.36687], [5.652694, 1.5115, 0.965812], [9.071059, 1.5115, 5.636144], [12.489424, 1.5115, 10.306476], [8.155614, 0.0, 1.240711], [11.573979, 0.0, 5.911043], [14.992344, 0.0, 10.581375], [0.874496, 1.5115, 1.22541], [4.292861, 1.5115, 5.895742], [7.711226, 1.5115, 10.566074], [9.848646, 0.0, 3.478778], [13.267011, 0.0, 8.14911], [16.685376, 0.0, 12.819442], [2.58586, 1.5115, 3.43336], [6.004225, 1.5115, 8.103692], [9.42259, 1.5115, 12.774024], [5.116913, 0.0, 3.625175], [8.535278, 0.0, 8.295507], [11.953643, 0.0, 12.965839], [12.385878, 1.5115, 3.645268], [15.804243, 1.5115, 8.3156], [4.555097, 1.5115, 12.985932], [14.798627, 0.0, 3.661733], [3.549481, 0.0, 8.332065], [6.967846, 0.0, 13.002397], [7.510431, 1.5115, 3.672366], [10.928796, 1.5115, 8.342698], [14.347161, 1.5115, 13.01303], [5.010356, 0.0, 0.008411], [8.428721, 0.0, 4.678743], [11.847086, 0.0, 9.349075], [12.346613, 1.5115, 0.019455], [1.097467, 1.5115, 4.689787], [4.515832, 1.5115, 9.360119], [13.047528, 0.0, 4.664963], [16.465893, 0.0, 9.335295], [5.216747, 0.0, 14.005627], [5.772477, 1.5115, 4.653606], [9.190842, 1.5115, 9.323938], [12.609207, 1.5115, 13.99427], [14.671639, 0.0, 1.803417], [3.422493, 0.0, 6.473749], [6.840858, 0.0, 11.144081], [7.281745, 1.5115, 1.811604], [10.70011, 1.5115, 6.481936], [14.118475, 1.5115, 11.152268], [3.452459, 0.0, 2.855527], [6.870824, 0.0, 7.525859], [10.289189, 0.0, 12.196191], [10.712692, 1.5115, 2.891764], [14.131057, 1.5115, 7.562096], [2.881911, 1.5115, 12.232428], [13.561438, 0.0, 14.981172], [16.997157, 0.0, 19.5433], [5.765365, 0.0, 24.105428], [6.227682, 1.5115, 14.981172], [9.663401, 1.5115, 19.5433], [13.09912, 1.5115, 24.105428], [8.580683, 0.0, 14.964781], [12.016402, 0.0, 19.526909], [15.452121, 0.0, 24.089037], [15.914438, 1.5115, 14.964781], [4.682646, 1.5115, 19.526909], [8.118365, 1.5115, 24.089037], [3.81994, 0.0, 15.178391], [7.255659, 0.0, 19.740519], [10.691378, 0.0, 24.302647], [11.153696, 1.5115, 15.178391], [14.589415, 1.5115, 19.740519], [18.025134, 1.5115, 24.302647], [5.458458, 0.0, 17.40573], [8.894177, 0.0, 21.967858], [12.329896, 0.0, 26.529986], [12.792213, 1.5115, 17.40573], [16.227932, 1.5115, 21.967858], [19.663651, 1.5115, 26.529986], [15.365227, 0.0, 17.619339], [18.800946, 0.0, 22.181467], [7.569154, 0.0, 26.743595], [8.031471, 1.5115, 17.619339], [11.46719, 1.5115, 22.181467], [14.902909, 1.5115, 26.743595], [10.384471, 0.0, 17.602948], [13.82019, 0.0, 22.165076], [17.255909, 0.0, 26.727204], [17.718227, 1.5115, 17.602948], [6.486435, 1.5115, 22.165076], [9.922154, 1.5115, 26.727204], [15.240905, 0.0, 14.025586], [4.009113, 0.0, 18.587714], [7.444832, 0.0, 23.149842], [7.907149, 1.5115, 14.025586], [11.342868, 1.5115, 18.587714], [14.778587, 1.5115, 23.149842], [8.705005, 0.0, 18.558534], [12.140724, 0.0, 23.120662], [15.576443, 0.0, 27.68279], [16.03876, 1.5115, 18.558534], [19.474479, 1.5115, 23.120662], [8.242687, 1.5115, 27.68279], [10.252774, 0.0, 15.733851], [13.688493, 0.0, 20.295979], [17.124212, 0.0, 24.858107], [17.586529, 1.5115, 15.733851], [6.354737, 1.5115, 20.295979], [9.790456, 1.5115, 24.858107], [13.693135, 0.0, 16.850269], [17.128854, 0.0, 21.412397], [5.897062, 0.0, 25.974525], [6.35938, 1.5115, 16.850269], [9.795099, 1.5115, 21.412397], [13.230818, 1.5115, 25.974525]]}, "structure_after_relaxing_A": {"symbols": ["O", "O", "O", "O", "O", "O", "O", "O", "O", "O", "O", "O", "O", "O", "O", "O", "O", "O", "O", "O", "O", "O", "O", "O", "O", "O", "O", "O", "O", "O", "O", "O", "O", "O", "O", "O", "Al", "Al", "Al", "Ga", "Ga", "Ga", "Ga", "Ga", "Ga", "Ga", "Ga", "Ga", "Ga", "Ga", "Ga", "Ga", "Ga", "Ga", "Ga", "Ga", "Ga", "Ga", "Ga", "Ga", "O", "O", "O", "O", "O", "O", "O", "O", "O", "O", "O", "O", "O", "O", "O", "O", "O", "O", "O", "O", "O", "O", "O", "O", "O", "O", "O", "O", "O", "O", "O", "O", "O", "O", "O", "O", "Al", "Al", "Al", "Al", "Al", "Al", "Al", "Al", "Al", "Al", "Al", "Al", "Ga", "Ga", "Ga", "Ga", "Ga", "Ga", "Ga", "Ga", "Ga", "Ga", "Ga", "Ga"], "cell": [[14.667511, 0.0, 0.0], [0.0, 3.023, 0.0], [5.894741, 0.0, 27.69738]], "positions": [[3.313727, -0.0, 0.990375], [6.766791, 0.0, 5.662946], [10.178422, 0.0, 10.34061], [10.560389, 1.5115, 1.029795], [14.020438, 1.5115, 5.697474], [2.773411, 1.5115, 10.363122], [13.018058, 0.0, 1.050341], [1.766935, 0.0, 5.696538], [5.185384, -0.0, 10.365877], [5.656362, 1.5115, 0.986279], [9.071059, 1.5115, 5.636144], [12.48668, 1.5115, 10.300115], [8.197168, 0.0, 1.215511], [11.573979, 0.0, 5.911043], [14.994897, 0.0, 10.578784], [0.922292, 1.5115, 1.204456], [4.292861, 1.5115, 5.895742], [7.709184, 1.5115, 10.556735], [9.846477, 0.0, 3.481835], [13.267011, 0.0, 8.14911], [16.698412, 0.0, 12.810121], [2.586825, 1.5115, 3.437299], [6.004225, 1.5115, 8.103692], [9.374282, 1.5115, 12.789591], [5.112351, -0.0, 3.62503], [8.535278, 0.0, 8.295507], [11.929999, -0.0, 12.950487], [12.379796, 1.5115, 3.647629], [15.804243, 1.5115, 8.3156], [4.584522, 1.5115, 12.957772], [14.802726, -0.0, 3.650197], [3.549481, 0.0, 8.332065], [7.019107, 0.0, 12.991534], [7.512691, 1.5115, 3.662328], [10.928796, 1.5115, 8.342698], [14.33925, 1.5115, 12.994493], [4.993192, 0.0, 0.040275], [8.428721, 0.0, 4.678743], [11.843453, -0.0, 9.348107], [12.321562, 1.5115, 0.054046], [1.097467, 1.5115, 4.689787], [4.51686, 1.5115, 9.355164], [13.04745, -0.0, 4.659279], [16.465893, 0.0, 9.335295], [5.261777, 0.0, 13.968048], [5.771225, 1.5115, 4.647268], [9.190842, 1.5115, 9.323938], [12.599229, 1.5115, 13.973329], [14.704486, 0.0, 1.78449], [3.422493, 0.0, 6.473749], [6.843811, -0.0, 11.135615], [7.313834, 1.5115, 1.795891], [10.70011, 1.5115, 6.481936], [14.11593, 1.5115, 11.135123], [3.447775, -0.0, 2.855705], [6.870824, 0.0, 7.525859], [10.251486, -0.0, 12.206378], [10.707461, 1.5115, 2.894636], [14.131057, 1.5115, 7.562096], [2.897417, 1.5115, 12.222986], [13.599801, 0.0, 14.983531], [16.997157, 0.0, 19.5433], [5.772292, -0.0, 24.099313], [6.27238, 1.5115, 14.976483], [9.663401, 1.5115, 19.5433], [13.097235, 1.5115, 24.110351], [8.587308, -0.0, 14.936206], [12.016402, 0.0, 19.526909], [15.452978, 0.0, 24.089907], [15.910517, 1.5115, 14.943584], [4.682646, 1.5115, 19.526909], [8.120808, 1.5115, 24.094981], [3.776912, 0.0, 15.203156], [7.255659, 0.0, 19.740519], [10.689098, 0.0, 24.305433], [11.111072, 1.5115, 15.198758], [14.589415, 1.5115, 19.740519], [18.027163, 1.5115, 24.313554], [5.459929, -0.0, 17.400572], [8.894177, 0.0, 21.967858], [12.314088, -0.0, 26.539191], [12.791723, 1.5115, 17.401821], [16.227932, 1.5115, 21.967858], [19.71514, 1.5115, 26.515356], [15.369231, 0.0, 17.620113], [18.800946, 0.0, 22.181467], [7.593496, 0.0, 26.760723], [8.035776, 1.5115, 17.617635], [11.46719, 1.5115, 22.181467], [14.868377, 1.5115, 26.774168], [10.381523, 0.0, 17.612675], [13.82019, 0.0, 22.165076], [17.202094, -0.0, 26.739636], [17.715242, 1.5115, 17.613048], [6.486435, 1.5115, 22.165076], [9.930184, 1.5115, 26.745078], [15.257808, -0.0, 13.993848], [4.009113, 0.0, 18.587714], [7.447812, 0.0, 23.149874], [7.935304, 1.5115, 13.990351], [11.342868, 1.5115, 18.587714], [14.778897, 1.5115, 23.155125], [8.705678, 0.0, 18.563952], [12.140724, 0.0, 23.120662], [15.529633, -0.0, 27.721163], [16.040302, 1.5115, 18.565208], [19.474479, 1.5115, 23.120662], [8.257096, 1.5115, 27.702524], [10.225339, -0.0, 15.750053], [13.688493, 0.0, 20.295979], [17.121322, 0.0, 24.868894], [17.553922, 1.5115, 15.748841], [6.354737, 1.5115, 20.295979], [9.792832, 1.5115, 24.874481], [13.697783, 0.0, 16.850292], [17.128854, 0.0, 21.412397], [5.937227, 0.0, 25.965365], [6.363847, 1.5115, 16.845519], [9.795099, 1.5115, 21.412397], [13.212332, 1.5115, 25.984939]]}}, "run_times": ["r²SCAN relaxation of a strained layer in the DFT code, 2 runs (20 atoms): 23 to 35 s each on 16 vCPUs (AMD EPYC, Intel Xeon).", "r²SCAN bands and permittivity of a strained layer in the DFT code, 2 runs (20 atoms): 119 to 170 s each on 16 vCPUs (AMD EPYC).", "r²SCAN, HSE06, dielectric-dependent hybrid and spin–orbit levels of a strained layer in the DFT code, 2 runs (20 atoms): 60 to 83 s each on 16 vCPUs (AMD EPYC, Intel Xeon).", "r²SCAN relaxation of the superlattice (120 atoms): 226 s on 16 vCPUs (AMD EPYC)."]}